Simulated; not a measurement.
{"formula": "TaSeO5", "space_group": "P1", "property": "dielectric response", "method": {"name": "r²SCAN perturbation theory, at 0 K", "program": "dft", "known_error": "In our tests against measurements, in r²SCAN, electronic permittivities under 5, in transition metals' compounds, were typically 10% off (4 crystals), and static ones under 20 were 4% off (85, mostly measured at room temperature)."}, "notes": ["The indices and the reflectance, at normal incidence, hold well below the gap and above the vibrations, and the polarisability is by Clausius and Mossotti's relation. A single permittivity is a mean over directions, and the single index and the reflectance follow from the mean electronic permittivity. The principal indices are listed lowest first, and the birefringence is their spread.", "Tensors have x along a and y in the plane of a and b, and a Born tensor is that of the atom at its site's listed position, with a row for each direction of the field. An element's sites are numbered in the structure's order.", "The listed frequencies are harmonic, at Γ and transverse, with each degenerate set given once. Stability away from Γ wasn't calculated.", "The static permittivity is for a cell that keeps its shape, so it leaves out any part from a piezoelectric strain.", "The values leave out spin–orbit coupling.", "The remaining notes are on the crystal's structure and ground state.", "In a wide-gap oxide of Ti, V, Nb, Ta, Mo or W, the gap in r²SCAN is typically 0 to 15% below the measured edge of absorption, by our tests."], "values": {"static_permittivity": 14.4, "electronic_permittivity": 3.53, "ionic_permittivity": 10.8, "refractive_index": 1.88, "principal_refractive_indices": [1.842, 1.869, 1.925], "birefringence": 0.082, "reflectance_below_the_gap": 0.093, "electronic_polarisability_Å3_per_formula_unit": 11.8, "static_permittivity_tensor": [[14.8, 1.2, 1.2], [1.2, 12.1, 0.5], [1.2, 0.5, 16.2]], "electronic_permittivity_tensor": [[3.46, 0.07, 0.09], [0.07, 3.49, 0.05], [0.09, 0.05, 3.65]], "born_charges_e": [{"site": "Ta1", "mean": 7.44, "tensor": [[7.75, 0.85, -0.21], [-0.2, 6.41, 2.03], [0.9, -0.56, 8.18]]}, {"site": "Ta2", "mean": 5.68, "tensor": [[3.32, 0.57, 0.22], [0.53, 6.85, -0.28], [0.38, 2.05, 6.89]]}, {"site": "Se1", "mean": 3.51, "tensor": [[4.36, -0.25, 0.05], [0.3, 3.42, -1.22], [-0.32, -1.3, 2.74]]}, {"site": "Se2", "mean": 3.98, "tensor": [[4.32, -0.1, 0.36], [0.27, 3.88, -1.08], [-0.24, -0.83, 3.74]]}, {"site": "O1", "mean": -1.3, "tensor": [[-2.05, 0.36, 0.04], [0.5, -1.06, -0.01], [0.06, -0.17, -0.8]]}, {"site": "O2", "mean": -2.31, "tensor": [[-3.64, -1.46, 1.85], [-1.36, -1.62, 0.9], [1.13, 0.81, -1.67]]}, {"site": "O3", "mean": -2.92, "tensor": [[-0.92, -0.16, -0.11], [0.12, -2.76, -2.19], [0.16, -2.31, -5.07]]}, {"site": "O4", "mean": -2.05, "tensor": [[-2.94, 1.15, -0.94], [1.12, -1.62, 0.67], [-1.06, 0.82, -1.58]]}, {"site": "O5", "mean": -1.99, "tensor": [[-0.61, 0.03, -0.03], [0.12, -3.84, 1.05], [-0.06, 1.47, -1.5]]}, {"site": "O6", "mean": -1.83, "tensor": [[-1.01, -0.48, 0.24], [-0.82, -2.85, 1.14], [0.44, 1.02, -1.62]]}, {"site": "O7", "mean": -1.24, "tensor": [[-1.19, -0.01, 0.02], [-0.02, -0.99, -0.05], [0.11, -0.16, -1.54]]}, {"site": "O8", "mean": -2.14, "tensor": [[-3.4, 1.24, -1.59], [1.25, -1.44, 0.84], [-1.05, 0.65, -1.57]]}, {"site": "O9", "mean": -2.92, "tensor": [[-1.31, -0.73, -0.9], [-0.91, -2.75, -2.36], [-1.29, -2.14, -4.7]]}, {"site": "O10", "mean": -1.93, "tensor": [[-2.67, -1.01, 0.99], [-0.89, -1.61, 0.58], [0.84, 0.66, -1.49]]}], "infrared_active_frequencies_cm-1": [59, 82, 95, 99, 105, 131, 142, 146, 174, 184, 187, 199, 205, 213, 257, 264, 284, 305, 316, 322, 343, 365, 387, 392, 432, 442, 461, 470, 517, 571, 654, 738, 790, 817, 889, 905, 943, 975, 999], "permittivity_that_each_adds": [1.21, 0.06, 0.09, 0.19, 1.41, 0.69, 0.34, 0.22, 0.29, 0.06, 0.1, 0.66, 0.78, 0.49, 0.48, 0.44, 0.31, 0.2, 0.05, 0.05, 0.06, 0.04, 0.02, 0.01, 0.03, 0.07, 0.02, 0.34, 0.24, 0.86, 0.44, 0.3, 0.11, 0.11, 0.01, 0.03, 0.01, 0.01, 0.0], "other_optical_frequencies_cm-1": [], "highest_polar_longitudinal_frequency_cm-1": 1001}, "structure": {"cell": {"a": 5.283, "b": 6.853, "c": 7.199, "alpha": 104.32, "beta": 111.78, "gamma": 104.52}, "sites": [["Ta", "1a", 0, 0, 0], ["Ta", "1a", 0.4033, 0.5065, 0.5097], ["Se", "1a", 0.4036, 0.1203, 0.7352], ["Se", "1a", 0.5758, 0.8408, 0.2468], ["O", "1a", 0.1109, 0.5727, 0.5155], ["O", "1a", 0.2239, 0.1607, 0.8874], ["O", "1a", 0.229, 0.2152, 0.2868], ["O", "1a", 0.272, 0.833, 0.0527], ["O", "1a", 0.5104, 0.3721, 0.7348], ["O", "1a", 0.4649, 0.6073, 0.276], ["O", "1a", 0.7304, 0.053, 0.4652], ["O", "1a", 0.7217, 0.1501, 0.9455], ["O", "1a", 0.7427, 0.7656, 0.7288], ["O", "1a", 0.789, 0.8129, 0.1313]], "relaxed_in": "r²SCAN", "starting_structure": "a calculated one from the Alexandria database"}, "ground_state": {"method": "r²SCAN", "program": "dft", "energy_above_hull_meV_per_atom": 88, "magnetic_order": "none"}, "notes_on_the_results": {"notes": ["Of the 10.8 that the ions add to the mean permittivity, 1.41 comes from the vibration at 105 cm⁻¹ (kinetic energy 37% Se, 33% Ta and 30% O) and 1.21 from that at 59 cm⁻¹ (47% Ta, 29% O and 24% Se). The polar vibrations' mean frequency, weighted by what each adds and taken over inverse squares, is 127 cm⁻¹.", "The lowest optical vibration's kinetic energy is 47% Ta, 29% O and 24% Se, and the highest one's 96% O."]}, "run_times": {"this_property": ["r²SCAN DFPT Γ-point phonons, permittivity and Born charges with their ground state (14 atoms, 48 k-points, further k-points of its own for the field's response): 2.9 min on 4 vCPUs (Intel Xeon Platinum 8488C)."]}}